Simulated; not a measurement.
{"material": "amorphous Dy₀.₉Si₀.₁O₁.₅₅ on SiGe", "family": "amorphous insulators on silicon, germanium and other cubic channels", "design": {"channel": "SiGe", "host": "Dy", "guest": "Si", "share": 0.1, "nitrogen": 0}, "what": "one cell of amorphous Dy₀.₉Si₀.₁O₁.₅₅", "formula": "Dy36O62Si4", "method": "Quenched from the melt with the learned potential PET-MAD, which also gave the vibrations, and relaxed with its cell in r²SCAN (our DFT code). The gap with vibrations is from one snapshot, so its difference from the gap at rest is noisy. A gap is at Γ. It passes over one filled level for every 20 anions, and up to as many empty ones that are spread over fewer than ten atoms. The optical permittivity is from r²SCAN in VASP.", "check_against_measurements": {"summary": "This method failed its check, against internal photoemission from one group on 12 channels and photoemission from seven groups on silicon. Between channels, a change in the insulator's conduction edge over the channel's valence edge was 0.68 eV off (root mean square), where 0.5 was allowed and predicting no change gives 0.70. A change of insulator was 0.69 eV off for electrons, against 0.64, and 0.87 for holes, against 0.92. Without silica, both were about twice as far off as predicting no change. Against internal photoemission, the conduction edges of insulators other than silica lay 0.5 eV too low on silicon, on average, and 0.5 eV too high on germanium. Barriers for holes were 0.7 eV too high on average, and Al₂O₃'s and HfO₂'s on silicon 0.9 to 2.3 eV too high. Nine of the alloy channels weren't compared, SiGe among them. The channel's gap, which the barrier for electrons subtracts, is unchecked, as are the density, the permittivity and the bonds.", "properties": {}}, "known_limit": "Where our DFT code holds a lanthanide's 4f shell in the core, it uses pslibrary's PAW files with an added f projector. That projector was set by agreement with VASP, so a repeat in VASP isn't wholly independent.", "caveats": ["The learned potential treated Dy as Y. DFT has Dy with its 4f shell in the core, so the edges leave out any 4f levels.", "By our own rule, a cell is partly crystallised if its cations' strongest Bragg peak is over half a perfect crystal's. Glassy ones have 0.15 to 0.4 of it, and some lie between.", "The hybrid's gaps of these glasses can miss those of real films by about 2 eV either way. Silica's is 9.9 eV against a measured 8.9 (Afanas'ev and Stesmans, 2000)."], "quench_ps": 14.1, "partly_crystallised": false, "density_g_cm3": 7.641, "optical_permittivity_zz": 3.662, "gap_ev": {"r2scan": 3.818, "hse06": 4.833, "dielectric_dependent_pbe0": 5.772, "dielectric_dependent_pbe0_with_vibrations": 5.471}, "cations": {"Dy": {"anions_around": 6.333, "median_bond_angstrom": 2.288}, "Si": {"anions_around": 4.0, "median_bond_angstrom": 1.632}}, "largest_force_left_ev_angstrom": 0.043, "structure_from_learned_potential": {"lattice_angstrom": [[11.512, 0.0, 0.0], [0.0, 11.512, 0.0], [0.0, 0.0, 11.512]], "sites_fractional": [["O", 0.1933, 0.606, 0.9674], ["O", 0.3224, 0.8727, 0.8732], ["Si", 0.7127, 0.3605, 0.707], ["O", 0.9527, 0.0009, 0.1907], ["Dy", 0.8342, 0.1323, 0.6443], ["Dy", 0.8988, 0.3887, 0.8933], ["O", 0.6159, 0.8979, 0.8795], ["Dy", 0.1236, 0.2252, 0.7694], ["O", 0.6499, 0.6868, 0.7708], ["O", 0.1729, 0.1106, 0.6011], ["Dy", 0.7807, 0.827, 0.8281], ["O", 0.6741, 0.0349, 0.5489], ["Dy", 0.6631, 0.0842, 0.9028], ["O", 0.589, 0.4192, 0.7413], ["O", 0.7464, 0.2577, 0.7988], ["Dy", 0.0674, 0.7174, 0.053], ["Dy", 0.8207, 0.8616, 0.1446], ["Dy", 0.4116, 0.2879, 0.8286], ["O", 0.6141, 0.5278, 0.5123], ["Dy", 0.5243, 0.6484, 0.3629], ["O", 0.8126, 0.4611, 0.7119], ["Dy", 0.0125, 0.7502, 0.5857], ["Dy", 0.0115, 0.4517, 0.5952], ["Dy", 0.297, 0.7088, 0.5636], ["O", 0.478, 0.6916, 0.9599], ["O", 0.8419, 0.7961, 0.649], ["O", 0.9084, 0.6879, 0.1623], ["O", 0.9508, 0.7774, 0.4123], ["O", 0.3716, 0.5657, 0.4498], ["O", 0.8205, 0.0184, 0.8017], ["Dy", 0.8016, 0.8982, 0.4569], ["O", 0.9734, 0.2142, 0.8837], ["O", 0.771, 0.0489, 0.0497], ["Dy", 0.752, 0.4306, 0.4171], ["O", 0.5623, 0.4964, 0.0751], ["O", 0.1391, 0.8906, 0.1052], ["O", 0.405, 0.8726, 0.6424], ["O", 0.4031, 0.4694, 0.8914], ["O", 0.948, 0.2455, 0.2729], ["O", 0.9983, 0.3843, 0.0832], ["Dy", 0.5843, 0.197, 0.4847], ["Dy", 0.2742, 0.8082, 0.2625], ["Dy", 0.5147, 0.9155, 0.5033], ["Dy", 0.4562, 0.4584, 0.5957], ["O", 0.9146, 0.8381, 0.9678], ["O", 0.8747, 0.4676, 0.2606], ["O", 0.2875, 0.3642, 0.6704], ["Dy", 0.2405, 0.9627, 0.7132], ["O", 0.1001, 0.475, 0.4199], ["Dy", 0.5905, 0.5418, 0.8926], ["Dy", 0.1767, 0.3033, 0.0743], ["O", 0.7776, 0.5282, 0.9568], ["O", 0.2282, 0.2317, 0.3821], ["O", 0.4169, 0.6998, 0.1954], ["O", 0.1652, 0.8459, 0.586], ["O", 0.1301, 0.6077, 0.6385], ["O", 0.1611, 0.0098, 0.3024], ["O", 0.7842, 0.3107, 0.123], ["Dy", 0.3283, 0.2078, 0.5607], ["Dy", 0.271, 0.4229, 0.361], ["O", 0.3925, 0.7993, 0.4126], ["O", 0.987, 0.2576, 0.5969], ["O", 0.692, 0.2639, 0.3391], ["Dy", 0.7459, 0.5812, 0.1322], ["O", 0.1185, 0.111, 0.0899], ["O", 0.0497, 0.4232, 0.7825], ["Si", 0.4739, 0.1525, 0.0693], ["O", 0.5208, 0.1663, 0.2017], ["Dy", 0.2264, 0.5127, 0.802], ["Dy", 0.0603, 0.1506, 0.4486], ["O", 0.6424, 0.5102, 0.2847], ["Si", 0.9078, 0.3508, 0.1862], ["O", 0.8796, 0.5602, 0.502], ["O", 0.3122, 0.1269, 0.8027], ["O", 0.6421, 0.7694, 0.4746], ["O", 0.9161, 0.0422, 0.5005], ["Dy", 0.7291, 0.6408, 0.6077], ["O", 0.4348, 0.3326, 0.445], ["O", 0.2952, 0.417, 0.1743], ["Dy", 0.2704, 0.0126, 0.9781], ["O", 0.5425, 0.2449, 0.9867], ["Dy", 0.9956, 0.6122, 0.3253], ["O", 0.4926, 0.2304, 0.654], ["O", 0.3882, 0.6207, 0.6996], ["O", 0.3354, 0.1771, 0.0824], ["O", 0.4326, 0.0773, 0.4434], ["O", 0.2244, 0.3244, 0.9027], ["Dy", 0.7916, 0.1277, 0.229], ["Dy", 0.3654, 0.5629, 0.0607], ["Dy", 0.3396, 0.1054, 0.2817], ["Dy", 0.5083, 0.8363, 0.0744], ["O", 0.7391, 0.9593, 0.2925], ["Dy", 0.4727, 0.7833, 0.7961], ["O", 0.4927, 0.0312, 0.0036], ["O", 0.3654, 0.9454, 0.1708], ["O", 0.1471, 0.6723, 0.2233], ["O", 0.7245, 0.2994, 0.578], ["Si", 0.0913, 0.0039, 0.1799], ["Dy", 0.5968, 0.3489, 0.1803], ["O", 0.6676, 0.7558, 0.1342], ["Dy", 0.9579, 0.0405, 0.9483], ["O", 0.1136, 0.0171, 0.8487]]}, "structure_after_r2scan": {"lattice_angstrom": [[11.432, 0.221, -0.007], [0.221, 11.583, 0.205], [-0.007, 0.205, 11.421]], "sites_fractional": [["O", 0.1892, 0.6107, 0.9644], ["O", 0.3413, 0.8779, 0.8861], ["Si", 0.6992, 0.3519, 0.7102], ["O", 0.9482, 0.0075, 0.1796], ["Dy", 0.8592, 0.1468, 0.668], ["Dy", 0.8953, 0.3871, 0.8904], ["O", 0.6143, 0.8913, 0.8797], ["Dy", 0.1303, 0.2275, 0.7682], ["O", 0.6525, 0.6838, 0.7678], ["O", 0.1789, 0.1132, 0.6024], ["Dy", 0.7817, 0.8199, 0.8305], ["O", 0.6656, 0.0209, 0.5516], ["Dy", 0.6568, 0.0788, 0.8948], ["O", 0.5713, 0.4081, 0.7415], ["O", 0.7319, 0.2471, 0.8036], ["Dy", 0.0647, 0.7235, 0.0556], ["Dy", 0.8127, 0.864, 0.1503], ["Dy", 0.4124, 0.2887, 0.8278], ["O", 0.6143, 0.5276, 0.5124], ["Dy", 0.5272, 0.654, 0.3581], ["O", 0.791, 0.4544, 0.723], ["Dy", 0.0167, 0.7519, 0.5921], ["Dy", 0.0265, 0.4526, 0.5873], ["Dy", 0.2992, 0.717, 0.5618], ["O", 0.4847, 0.6836, 0.9542], ["O", 0.8414, 0.7906, 0.6513], ["O", 0.9041, 0.6895, 0.1649], ["O", 0.956, 0.7774, 0.4176], ["O", 0.3699, 0.5735, 0.4425], ["O", 0.8204, 0.0084, 0.8037], ["Dy", 0.8051, 0.9085, 0.4712], ["O", 0.9571, 0.203, 0.8443], ["O", 0.7632, 0.0493, 0.0476], ["Dy", 0.7533, 0.4248, 0.4194], ["O", 0.5663, 0.4956, 0.0717], ["O", 0.1359, 0.8942, 0.1086], ["O", 0.4019, 0.8716, 0.6374], ["O", 0.3978, 0.4686, 0.8917], ["O", 0.9436, 0.2405, 0.2763], ["O", 0.9954, 0.3715, 0.0783], ["Dy", 0.5901, 0.1884, 0.4915], ["Dy", 0.2714, 0.8066, 0.2574], ["Dy", 0.5146, 0.9141, 0.4977], ["Dy", 0.4518, 0.464, 0.5898], ["O", 0.9138, 0.8401, 0.9719], ["O", 0.8773, 0.4661, 0.2589], ["O", 0.2844, 0.3648, 0.668], ["Dy", 0.2448, 0.9656, 0.7197], ["O", 0.1048, 0.4728, 0.4129], ["Dy", 0.5937, 0.5348, 0.8864], ["Dy", 0.1851, 0.3078, 0.0814], ["O", 0.7824, 0.5338, 0.9558], ["O", 0.2304, 0.2357, 0.3734], ["O", 0.4132, 0.7003, 0.1886], ["O", 0.1632, 0.849, 0.6043], ["O", 0.1375, 0.6065, 0.6322], ["O", 0.1557, 0.0127, 0.305], ["O", 0.778, 0.3171, 0.1252], ["Dy", 0.3311, 0.2112, 0.5565], ["Dy", 0.2787, 0.428, 0.3551], ["O", 0.3921, 0.8044, 0.4067], ["O", 0.997, 0.2651, 0.5913], ["O", 0.6918, 0.2644, 0.3435], ["Dy", 0.7426, 0.5814, 0.1311], ["O", 0.1222, 0.1183, 0.0912], ["O", 0.0452, 0.4272, 0.7828], ["Si", 0.4819, 0.1527, 0.0715], ["O", 0.5328, 0.1604, 0.2032], ["Dy", 0.2226, 0.5132, 0.8038], ["Dy", 0.0606, 0.1533, 0.4453], ["O", 0.6405, 0.509, 0.2852], ["Si", 0.9044, 0.3483, 0.1861], ["O", 0.8806, 0.5517, 0.5024], ["O", 0.3105, 0.1302, 0.8115], ["O", 0.6449, 0.7674, 0.4706], ["O", 0.9183, 0.0493, 0.5144], ["Dy", 0.7308, 0.6392, 0.6035], ["O", 0.4378, 0.3372, 0.4439], ["O", 0.313, 0.4155, 0.1707], ["Dy", 0.2746, 0.0208, 0.9823], ["O", 0.5432, 0.2446, 0.9831], ["Dy", 0.9919, 0.6139, 0.3272], ["O", 0.4929, 0.2168, 0.6573], ["O", 0.3928, 0.6227, 0.6962], ["O", 0.3417, 0.1795, 0.0881], ["O", 0.4348, 0.0817, 0.4415], ["O", 0.2206, 0.3259, 0.9052], ["Dy", 0.7839, 0.1297, 0.2245], ["Dy", 0.3669, 0.5662, 0.0548], ["Dy", 0.3372, 0.1007, 0.2804], ["Dy", 0.5007, 0.8355, 0.0613], ["O", 0.7436, 0.9629, 0.2997], ["Dy", 0.4792, 0.7806, 0.7907], ["O", 0.4962, 0.0329, 0.0058], ["O", 0.3607, 0.9454, 0.1664], ["O", 0.1457, 0.6706, 0.2252], ["O", 0.7248, 0.295, 0.5823], ["Si", 0.0885, 0.0096, 0.1792], ["Dy", 0.5855, 0.3523, 0.1904], ["O", 0.661, 0.7587, 0.1414], ["Dy", 0.9531, 0.0352, 0.9472], ["O", 0.1171, 0.0154, 0.8558]]}, "run_times": ["r²SCAN and HSE06 on the channel's crystal in our DFT code (8 atoms): 40 s on 16 vCPUs (AMD EPYC).", "melt, quench and vibrations of the glass with PET-MAD, 6 runs (102 atoms): 1,871 to 2,344 s each on 4 vCPUs (AMD EPYC, Intel Xeon).", "r²SCAN relaxation of the glass in our DFT code, 6 runs (102 atoms): 235 to 372 s each on 16 vCPUs (AMD EPYC, Intel Xeon).", "levels of the glass in our DFT code, once with HSE06 and twice with dielectric-dependent PBE0, 6 runs (102 atoms): 291 to 630 s each on 16 vCPUs (AMD EPYC, Intel Xeon).", "melt and quench of the insulator on the channel with PET-MAD, 10 runs (216 atoms): 834 to 1,366 s each on 16 vCPUs (AMD EPYC).", "r²SCAN relaxation of the stack in our DFT code, 10 runs (216 atoms): 158 to 418 s each on 16 vCPUs (AMD EPYC, Intel Xeon)."]}